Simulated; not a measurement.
{"formula": "MgMn2Au4Al", "space_group": "P4/mmm", "property": "Bader charges", "method": {"name": "r²SCAN, with Bader's analysis of the density", "program": "our DFT code", "known_error": "In our tests on over 100 crystals, our DFT code's and VASP's mean charges of an element differed by 0.01 e in the median, and by about 0.3 e at most, in perchlorates, where our DFT code's match a calculation with all the electrons."}, "notes": ["Sites are numbered by element in the order of the structure's list, and are given only where an element's atoms differ by 0.05 e or more.", "A Bader charge is not an oxidation state: in a salt it's usually smaller, and in an alloy it also counts how the atoms share the space.", "Our own script averages the atoms' charges, and gives any maximum of the density on a bond between two like atoms of a non-metal or metalloid to those atoms.", "Electrons between the atoms, as in an electride, count as an atom's unless the density has a maximum there.", "The values leave out spin–orbit coupling.", "The remaining notes are on the crystal's structure and ground state.", "A non-collinear magnetic order, of which none was calculated, may be lower.", "r²SCAN can give a metal moments that are too large, or that the real one lacks, and can choose the wrong order."], "caution": "The crystal's structure or ground state is in some doubt; see the notes after the results.", "values": {"mean_charges_e": {"Mg": 1.63, "Mn": 0.95, "Au": -1.32, "Al": 1.76}, "charges_of_unlike_sites_e": {"Mn1": 0.98, "Mn2": 0.93}, "mean_basin_volumes_Å3": {"Mg": 5.5, "Mn": 11.4, "Au": 24.1, "Al": 7.6}}, "structure": {"cell": {"a": 4.527, "c": 6.455}, "sites": [["Mg", "1a", 0, 0, 0], ["Mn", "1b", 0, 0, 0.5], ["Mn", "1c", 0.5, 0.5, 0], ["Au", "4i", 0, 0.5, 0.2579], ["Al", "1d", 0.5, 0.5, 0.5]], "relaxed_in": "r²SCAN", "starting_structure": "a calculated one from the Open Quantum Materials Database"}, "ground_state": {"method": "r²SCAN", "program": "our DFT code", "energy_above_hull_meV_per_atom": 23, "magnetic_order": "antiferromagnetic", "kind_of_order_is_decided_in_this_method": false}, "notes_on_the_results": {"notes": ["The remaining notes are on the crystal's structure and ground state.", "The magnetic order is undecided, since the lowest states are too close to rank with confidence.", "In its magnetic order, a distortion shifts atoms by up to 0.01 Å, which is averaged out in the structure that is given."]}, "run_times": {"this_property": ["Our DFT code, r²SCAN single point with Bader charges (16 atoms, 384 k-points, spin-polarised): 48 s on 16 vCPUs (AMD EPYC)."]}}